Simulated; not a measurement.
{"formula": "(CH3NH3)2NaRuCl6", "space_group": "C2/m", "property": "band gap", "method": {"name": "HSE06, without phonons or spin–orbit coupling", "program": "dft", "known_error": "In our one test on a magnet of a 4d or 5d metal HSE06's gap was about 2 eV wider than the measured one, and in 44 magnetic insulators of 3d metals it missed by 0.7 eV on average."}, "notes": ["The least direct gap is taken within one spin.", "An atomic sphere holds only a third to three quarters of a 4d or 5d ion's spin.", "Coordinates of k are in the reciprocal axes of the conventional cell.", "The remaining notes are on the crystal's structure and ground state.", "r²SCAN+rVV10 can choose the wrong magnetic order, or give one to a crystal that really has none."], "caution": "The crystal's structure or ground state is in some doubt; see the notes after the results.", "structure": {"cell": {"a": 12.608, "b": 7.062, "c": 6.761, "beta": 90.87}, "sites": [["Na", "2a", 0, 0, 0], ["Ru", "2c", 0, 0, 0.5], ["C", "4i", 0.3193, 0, 0.8707], ["N", "4i", 0.3385, 0, 0.6534], ["H", "4i", 0.2346, 0, 0.895], ["H", "4i", 0.2695, 0, 0.5699], ["H", "8j", 0.1192, 0.3836, 0.3898], ["H", "8j", 0.1451, 0.3741, 0.0645], ["Cl", "4i", 0.1558, 0, 0.3012], ["Cl", "8j", 0.0719, 0.238, 0.7102]], "relaxed_in": "r²SCAN+rVV10", "starting_structure": "a calculated one from the Open Quantum Materials Database"}, "values": {"band_gap_eV": 2.11, "gap_type": "indirect", "valence_top_at": "zone-boundary point k = (1, 0, 0)", "conduction_bottom_at": "zone-boundary point k = (0, 0, 0.5)", "least_direct_gap_eV": 2.16, "least_direct_gap_at": "zone-boundary point k = (1, 0, 0)", "sizes_of_the_largest_moments_within_atomic_spheres_μB": {"Ru": 0.77}}, "ground_state": {"method": "r²SCAN+rVV10", "program": "dft", "energy_above_hull_meV_per_atom": 44, "band_gap_eV": 0.59, "magnetic_order": "ferromagnetic", "kind_of_order_is_decided_in_this_method": false}, "notes_on_the_results": {"notes": ["Both edges belong to the minority spin.", "The remaining notes are on the crystal's structure and ground state.", "The crystal's relaxation began in space group P-3m1 with 24 atoms in the primitive cell, and didn't keep that symmetry.", "The magnetic order is undecided, since the lowest states are too close to rank with confidence.", "The ground state leaves out spin–orbit coupling, which is strong on Ru, and can change or remove the moments, and with them the order and any gap."]}, "run_times": {"this_property": ["HSE06 single point with band energies (24 atoms, 24 k-points, bands at 6 k-points, spin-polarised): 62 s on 16 vCPUs (Intel Xeon)."]}}